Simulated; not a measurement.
{"formula": "PtSe2", "space_group": "P-3m1", "property": "relaxed structure and ground state", "method": {"name": "optB88-vdW", "program": "VASP 6.6.1", "in_general": "The crystal is relaxed with density functional theory in VASP, a plane-wave PAW code, using optB88-vdW, a nonlocal van der Waals functional, with spin. DFT starts from a learned potential's guess (PET-MAD or PET-OMat) where that lies near the starting structure, and from the starting structure too where the guess goes far. A few collinear magnetic orders are tried wherever a moment survives, and the relaxation keeps the starting symmetry unless such an order lowers it. All this is at 0 K, for perfectly ordered crystals, without zero-point energy, spin–orbit coupling or a Hubbard U. VASP gives the energies, forces and stresses, and our own optimiser moves the atoms and the cell, with the stress corrected for the finite cutoff."}, "values": {"volume_Å3_per_atom": 21.35, "density_g_per_cm3": 9.15, "formation_energy_eV_per_atom": -0.38, "band_gap_eV": 0.0, "magnetic_order": "none"}, "structure": {"cell": {"a": 3.796, "c": 5.133}, "sites": [["Pt", "1a", 0, 0, 0], ["Se", "2d", "1/3", "2/3", 0.2549]], "relaxed_in": "optB88-vdW", "starting_structure": "a measured one from the Crystallography Open Database", "before_relaxation": {"space_group": "P-3m1", "cell": {"a": 3.731, "c": 5.072}, "sites": [["Pt", "1a", 0, 0, 0], ["Se", "2d", "1/3", "2/3", 0.25]]}}, "measured": ["Measured at an unlisted temperature: a = 3.731 Å and c = 5.072 Å (Zeitschrift für Physikalische Chemie, Abteilung B: Chemie der Elementarprozesse, Aufbau der Materie 2, 349, 1929; COD 1539198). Cells that old were often given in kX units, and so may be 0.2% too short. The relaxed volume is 4.8% larger. In the measured cell, the relaxed fractional coordinates put every atom within 0.03 Å of its measured place."], "notes_on_the_results": {"notes": ["Relaxed PtSe₂: space group P-3m1, 3 atoms in the primitive cell, 21.35 Å³ per atom, 9.15 g/cm³", "Neighbours: Pt has 6 Se at 2.55 Å [PtSe₆ octahedron, angles 84 to 96°]. Se has 3 Pt at 2.55 Å. The shortest Pt–Pt distance is 3.80 Å.", "The strongest bonds, judged by their lengths, form layers, and the shortest contact between those is Se–Se at 3.34 Å.", "Formation energy: −0.380 eV per atom, from fcc Pt (space group Fm-3m) and trigonal Se (space group P3_121).", "Magnetism: no moments. No lower state came from starting with parallel spins.", "Band gap (optB88-vdW): none, as the valence and conduction bands overlap, by at least 0.64 eV. The density of states at the Fermi level, averaged over about 0.1 eV, is 0.24 per eV per atom."]}, "run_times": {"this_calculation": ["VASP, optB88-vdW single point, 3 runs (3 atoms, light settings): from 12 s (525 k-points) to 24 s (525 k-points, spin-polarised) on 16 vCPUs, summing to 57 s.", "The learned potential PET-OMat, finite-difference Hessian to precondition DFT's relaxation, 3 runs (3 atoms): 8 to 9 s each on 4 vCPUs (AMD EPYC), summing to 26 s.", "VASP, optB88-vdW relaxation, 3 runs (3 atoms): from 61 s (384 k-points, 3 steps) to 2.7 min (2,112 k-points, 4 steps) on 16 vCPUs (Intel Xeon), summing to 5.1 min.", "VASP, optB88-vdW single point with band energies (3 atoms, 864 k-points, bands at 985 k-points): 83 s on 16 vCPUs (AMD EPYC).", "Together these used 2.0 vCPU-hours."]}}